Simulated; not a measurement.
{"formula": "RhCuZn3", "space_group": "Cmcm", "property": "electric field gradients and quadrupole couplings", "method": {"name": "r²SCAN", "program": "dft", "known_error": "In our tests on 74 crystals, 83 quadrupole couplings of various elements lay typically 10% from the measured ones, and within 25% four times in five, though small ones can be far off."}, "notes": ["The gradients are for atoms at rest. Vzz is the tensor's principal value of largest size. A coupling is the size of eQVzz/h, for the isotope's tabulated quadrupole moment Q (Stone, IAEA, INDC(NDS)-0833, 2021). A site's number counts its element's sites in the structure's order."], "caution": "Some of these results are doubtful; see the notes after them.", "values": {"sites": {"Rh": {"Vzz_1e21_V_per_m2": 3.72, "asymmetry": 0.09}, "Cu": {"Vzz_1e21_V_per_m2": 4.35, "asymmetry": 0.06, "Vzz_axis": "along b", "isotope": "63Cu", "quadrupole_coupling_size_MHz": 23.2, "highest_NQR_line_MHz": 11.6}, "Zn1": {"Vzz_1e21_V_per_m2": 2.74, "asymmetry": 0.33, "isotope": "67Zn", "quadrupole_coupling_size_MHz": 8.09, "highest_NQR_line_MHz": 2.38}, "Zn2": {"Vzz_1e21_V_per_m2": -2.3, "asymmetry": 0.2, "isotope": "67Zn", "quadrupole_coupling_size_MHz": 6.79, "highest_NQR_line_MHz": 2.02}, "Zn3": {"Vzz_1e21_V_per_m2": 2.12, "asymmetry": 0.7, "isotope": "67Zn", "quadrupole_coupling_size_MHz": 6.26, "highest_NQR_line_MHz": 1.74}}}, "structure": {"cell": {"a": 3.868, "b": 17.727, "c": 3.849}, "sites": [["Rh", "4c", 0, 0.1505, 0.25], ["Cu", "4c", 0, 0.3461, 0.25], ["Zn", "4c", 0, 0.5556, 0.25], ["Zn", "4c", 0, 0.7504, 0.25], ["Zn", "4c", 0, 0.9467, 0.25]], "relaxed_in": "r²SCAN", "starting_structure": "a calculated one from the Alexandria database"}, "ground_state": {"method": "r²SCAN", "program": "dft", "energy_above_hull_meV_per_atom": 62, "magnetic_order": "none"}, "notes_on_the_results": {"notes": ["By Löwdin's projections, Cu's d orbitals hold 9.80 electrons, and dxy + dx²−y² − (dxz + dyz)/2 − dz² is −0.02, with z along the axis of Vzz. These counts move charge from anions to cations, so they compare only between sites with like neighbours, and to about 0.03 electron. A positive imbalance makes Vzz more positive, but uneven p orbitals, which aren't counted, often outweigh it.", "At Rh, Zn1, Zn2 and Zn3, a coarser mesh of k-points may change the gradient by up to a quarter, or by 0.04 × 10²¹ V/m² where it is small."]}, "run_times": {"this_property": ["r²SCAN single point with electric field gradients, 2 runs (10 atoms): 16 s (1,512 k-points) and 30 s (3,000 k-points) on 16 vCPUs (AMD EPYC).", "r²SCAN single point (10 atoms, 720 k-points): 55 s on 4 vCPUs (AMD EPYC).", "Together these used 16 vCPU-minutes."]}}